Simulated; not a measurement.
{"formula": "Tl6SeI4", "space_group": "P4/mnc", "property": "relaxed structure and ground state", "method": {"name": "PBEsol", "program": "VASP 6.6.1", "in_general": "The crystal is relaxed with density functional theory in VASP, a plane-wave PAW code, using PBEsol, a GGA functional, with spin. DFT starts from a learned potential's guess (PET-MAD or PET-OMat) where that lies near the starting structure, and from the starting structure too where the guess goes far. A few collinear magnetic orders are tried wherever a moment survives, and the relaxation keeps the starting symmetry unless such an order lowers it. All this is at 0 K, for perfectly ordered crystals, without zero-point energy, spin–orbit coupling, a Hubbard U or long-range dispersion forces. VASP gives the energies, forces and stresses, and our own optimiser moves the atoms and the cell, with the stress corrected for the finite cutoff.", "caveats": ["Spin–orbit coupling, which is left out, may narrow this gap. In our tests on 202 insulators with thallium, pooled over methods from PBE and r²SCAN to hybrids and G₀W₀, it took 0.15 eV off the gap in the median, and up to 1.0."]}, "structure": {"cell": {"a": 9.047, "c": 9.619}, "sites": [["Tl", "4e", 0, 0, 0.3072], ["Tl", "8h", 0.1063, 0.3182, 0], ["Se", "2a", 0, 0, 0], ["I", "8g", 0.1655, 0.6655, 0.25]], "relaxed_in": "PBEsol", "starting_structure": "a measured one from the Crystallography Open Database", "before_relaxation": {"space_group": "P4/mnc", "cell": {"a": 9.178, "c": 9.675}, "sites": [["Tl", "4e", 0, 0, 0.3054], ["Tl", "8h", 0.1095, 0.317, 0], ["Se", "2a", 0, 0, 0], ["I", "8g", 0.163, 0.663, 0.25]]}}, "values": {"volume_Å3_per_atom": 35.78, "density_g_per_cm3": 7.65, "formation_energy_eV_per_atom": -0.521, "band_gap_eV": 1.25, "least_direct_gap_eV": 1.25, "magnetic_order": "none"}, "measured": ["Measured at an unlisted temperature: a = 9.178 Å and c = 9.675 Å (Johnsen et al., Journal of the American Chemical Society, 2011; COD 4106340). The relaxed volume is 3.4% smaller. In the measured cell, the relaxed fractional coordinates put every atom within 0.04 Å of its measured place."], "notes_on_the_results": {"notes": ["Relaxed Tl₆SeI₄: space group P4/mnc, 22 atoms in the primitive cell, 35.78 Å³ per atom, 7.65 g/cm³", "Neighbours: Tl1 has 1 Se at 2.95 Å, 4 I at 3.42 Å and 1 Tl at 3.71 Å. Tl2 has 1 Se at 3.04 Å, 6 I (2 at 3.44, 2 at 3.46 and 2 at 3.99 Å) and 1 Tl at 3.81 Å. Se has 6 Tl (2 at 2.95 and 4 at 3.04 Å). I has 8 Tl (6 at 3.42 to 3.46 and 2 at 3.99 Å).", "Formation energy: −0.521 eV per atom, from hcp Tl (space group P6_3/mmc), trigonal Se (space group P3_121) and solid I₂ (space group Cmce).", "Magnetism: no moments survive from a start with parallel spins.", "Band gap (PBEsol): 1.25 eV, direct, at Γ. Spin–orbit coupling, which is left out, may narrow this gap. In our tests on 202 insulators with thallium, pooled over methods from PBE and r²SCAN to hybrids and G₀W₀, it took 0.15 eV off the gap in the median, and up to 1.0."]}, "run_times": {"this_calculation": ["VASP, PBEsol single point (22 atoms, 8 k-points, spin-polarised, light settings): 78 s on 32 vCPUs (AMD EPYC).", "The learned potential PET-OMat, finite-difference Hessian to precondition DFT's relaxation, 2 runs (22 atoms): 9 to 13 s each on 4 vCPUs (AMD EPYC).", "VASP, PBEsol relaxation, 2 runs (22 atoms): 4.9 min (36 k-points, 3 steps) and 6.1 min (8 k-points, 5 steps) on 32 vCPUs (AMD EPYC).", "VASP, PBEsol single point with band energies (22 atoms, 3×3×3 k-mesh, bands at 57 k-points): 5.2 min on 32 vCPUs (AMD EPYC).", "Together these used 9.4 vCPU-hours."]}}